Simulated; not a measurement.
{"formula": "WFe3Ni12", "space_group": "P4/mmm", "property": "magnetic ground state among collinear orders", "method": {"name": "r²SCAN", "program": "dft", "known_error": "On metals of V to Ni other than oxides and halides in our tests, it told rightly whether a magnet has a net moment or is an antiferromagnet in 82 of 96, made strong magnets' net moments 14% too large on average, and gave moments to 13 of 22 that have no magnetic order. Its competing phases and elements may have used any of our builds. Put on one zero, their energies agreed within 0.13 meV per atom in nine of ten, but about one magnetic run in fifty ended in another state."}, "notes": ["The moments are spins alone, and a site's is that within a sphere whose radius is about 0.4 of its atom's shortest bond.", "A label such as Fe1 counts that element's sites, in the structure's order.", "The values with spin–orbit coupling rest on a further run, with no atom moved and the spins started along c. All the others leave it out.", "r²SCAN puts the magnetic metals Cr, Fe and Co too low in energy beside many of their compounds, so one that has been made can seem unstable, most of all where that element is among its competing phases.", "Plain r²SCAN's moments in the antiferromagnetic metals that we tested were about right where the measured ones are large, but 1 to 2 μB too high where those are about 2 μB or less. Plain r²SCAN also gives moments, small or large, to many metals that have no magnetic order."], "caution": "Some of these results are doubtful; see the notes after them.", "structure": {"cell": {"a": 3.536, "c": 14.149}, "sites": [["W", "1a", 0, 0, 0], ["Fe", "1b", 0, 0, 0.5], ["Fe", "2g", 0, 0, 0.2561], ["Ni", "1c", 0.5, 0.5, 0], ["Ni", "1d", 0.5, 0.5, 0.5], ["Ni", "2h", 0.5, 0.5, 0.252], ["Ni", "4i", 0, 0.5, 0.1276], ["Ni", "4i", 0, 0.5, 0.3766]], "relaxed_in": "r²SCAN", "starting_structure": "a calculated one from the Alexandria database"}, "values": {"magnetic_order": "antiferromagnetic", "kind_of_order_is_decided_in_this_method": false, "net_moment_μB_per_formula_unit": 0.0, "site_moments_μB": {"Fe1": [3.22, -3.22], "Fe2": [3.24, -3.24], "Ni2": [0.73, -0.73], "Ni3": [0.75, -0.75], "Ni4": [0.41, -0.41], "Ni5": [0.79, -0.79]}, "with_spin_orbit": {"sizes_of_spin_moments_μB": {"Fe": 3.24, "Ni": {"from": 0.0, "to": 0.78}}}, "without_it_on_the_same_k_points": {"sizes_of_spin_moments_μB": {"Fe": 3.24, "Ni": {"from": 0.0, "to": 0.78}}}, "list_of_orders": [{"order": "the ground state's order (spins opposed in none of the Fe1–Fe2 pairs at 3.45 Å, none of the Fe1–Fe1 pairs at 3.54 Å and all of the Fe2–Fe2 pairs at 7.25 Å)", "energy_meV_per_magnetic_atom": -2.6}, {"order": "parallel spins", "energy_meV_per_magnetic_atom": 0}, {"order": "spins opposed in half of the Fe1–Fe2 pairs at 3.45 Å, none of the Fe1–Fe1 pairs at 3.54 Å and all of the Fe2–Fe2 pairs at 7.25 Å", "energy_meV_per_magnetic_atom": 32}, {"order": "spins opposed in all of the Fe1–Fe2 pairs at 3.45 Å, none of the Fe1–Fe1 pairs at 3.54 Å and all of the Fe2–Fe2 pairs at 7.25 Å", "energy_meV_per_magnetic_atom": 67}]}, "ground_state": {"method": "r²SCAN", "program": "dft", "energy_above_hull_meV_per_atom": 33}, "notes_on_the_results": {"notes": ["By their coarse meshes of k-points, the list's energies can be several meV off.", "The magnetic order is undecided, since the lowest states are too close to rank with confidence. One of them has a net moment of 15.9 μB per formula unit, and the values are for another. Spins are parallel out to 7.07 Å, and opposed in all of the Ni3–Ni3 pairs at 7.13 Å and in all of the Fe2–Fe2 pairs at 7.25 Å. That leaves out the Ni atoms with smaller moments.", "This is the lowest state found from 15 collinear starts. The list's distances and energies, per magnetic atom, are from rougher runs with fewer k-points, on the structure relaxed from parallel spins. With the full k-points, and relaxed only where that promised a gain, this state lies 2.6 meV per magnetic atom below parallel spins. Relaxing this order promised next to no gain, so its structure is the one to which the parallel start relaxed. The list leaves out further states, from +69 up. The atoms that count as magnetic here are all of the Fe and 7/12 of the Ni."]}}